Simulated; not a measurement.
{"formula": "In3CrF6", "space_group": "R-3", "property": "band gap", "method": {"name": "HSE06, without phonons or spin–orbit coupling", "program": "dft", "known_error": "In our tests on 44 magnetic insulators of 3d metals, HSE06 missed the measured gap, mostly an edge of absorption, by 0.7 eV on average, and was usually too wide."}, "notes": ["The least direct gap is taken within one spin.", "HSE06 with spin–orbit coupling isn't set up here for magnets.", "Spin–orbit coupling, which is left out, may change this gap.", "The remaining notes are on the crystal's structure and ground state.", "r²SCAN+U can choose the wrong magnetic order, or give one to a crystal that really has none."], "caution": "The crystal's structure or ground state is in some doubt; see the notes after the results.", "structure": {"cell": {"a": 8.914, "c": 14.353}, "sites": [["In", "18f", 0.0294, 0.2395, 0.2502], ["Cr", "3a", 0, 0, 0], ["Cr", "3b", 0, 0, 0.5], ["F", "18f", 0.0898, 0.2071, 0.5738], ["F", "18f", 0.0991, 0.8951, 0.9223]], "relaxed_in": "r²SCAN+U (U = 1 eV on Cr)", "starting_structure": "a calculated one from the Alexandria database"}, "values": {"band_gap_eV": 2.11, "gap_type": "between opposite spins", "valence_top_at": "Γ", "conduction_bottom_at": "Γ", "least_direct_gap_eV": 2.13, "least_direct_gap_at": "Γ", "band_gap_with_spin_orbit_eV": null, "sizes_of_the_largest_moments_within_atomic_spheres_μB": {"Cr": 2.46}}, "ground_state": {"method": "r²SCAN+U", "program": "dft", "energy_above_hull_meV_per_atom": 20, "band_gap_eV": 1.51, "magnetic_order": "ferromagnetic", "kind_of_order_is_decided_in_this_method": false}, "notes_on_the_results": {"notes": ["The valence top is in the minority spin, and the conduction bottom in the other.", "The remaining notes are on the crystal's structure and ground state.", "The magnetic order is undecided, since the lowest states are too close to rank with confidence.", "The gap depends on the order: in r²SCAN+U and on the same k-points, another state, with opposed spins and no net moment, has a gap that is 0.18 eV wider."]}, "run_times": {"this_property": ["HSE06 single point with band energies (20 atoms, 3×3×3 k-mesh, bands at 5 k-points, spin-polarised): 79 s on 16 vCPUs (AMD EPYC)."]}}